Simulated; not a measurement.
{"formula": "CrPd14Te", "space_group": "P4/mmm", "property": "relaxed structure and formation energy", "method": {"name": "r²SCAN", "program": "dft", "known_error": "On magnetic metals in our tests, it missed measured formation enthalpies by 0.08 eV per atom and volumes by 2% on average. Its competing phases and elements may have used any of our builds. Put on one zero, their energies agreed within 0.13 meV per atom in nine of ten, but about one magnetic run in fifty ended in another state."}, "notes": ["A learned potential took the relaxation's first steps, and DFT finished it. No distortion of lower symmetry was looked for, except any that an order of spins or orbitals brings, so the crystal may be unstable against one.", "The values with spin–orbit coupling rest on a further run, with no atom moved and the spins started along c. All the others leave it out.", "The hull is built from a list of measured and predicted phases of these elements, in the same method. Most of those were relaxed by a learned potential and then loosely by DFT, which in a few left the potential's cell as it was.", "In our tests the cohesive energies of 22 transition metals missed by 0.4 eV per atom on average, and a compound carries its elements' errors in proportion.", "The states at the Fermi level are averaged over about 0.1 eV.", "A label such as Pd1 counts that element's sites, in the structure's order.", "Our list of phases has no other structure of this formula, so none was compared.", "r²SCAN can give a metal moments that are too large, or that the real one lacks, and can choose the wrong order."], "caution": "Some of these results are doubtful; see the notes after them.", "values": {"formation_energy_eV_per_atom": -0.098, "energy_above_hull_meV_per_atom": 25, "cohesive_energy_eV_per_atom": 4.05, "band_gap_eV": 0.0, "states_at_fermi_level_per_eV_per_atom": 1.15, "unenhanced_sommerfeld_coefficient_mJ_per_K2_per_mol_of_atoms": 2.72, "density_g_per_cm3": 11.36, "volume_Å3_per_atom": 15.25, "magnetic_order": "ferromagnetic", "kind_of_order_is_decided_in_this_method": false, "net_moment_μB_per_formula_unit": 2.82, "formation_energy_with_spin_orbit_eV_per_atom": -0.095, "band_gap_with_spin_orbit_eV": 0.0, "states_at_fermi_level_with_spin_orbit_per_eV_per_atom": 1.16, "dimensions_of_bonding": 3, "is_polar": false, "nearest_neighbours_Å": {"Cr–Pd": 2.75, "Pd–Pd": 2.76, "Pd–Te": 2.78}, "neighbours": {"Cr": "12 Pd (8 at 2.75 and 4 at 2.80 Å) [cuboctahedron]", "Pd1, Pd2 and Pd3": "12 Pd at 2.76 to 2.80 Å [cuboctahedron]", "Pd4": "8 Pd at 2.77 Å, 2 Cr at 2.80 Å and 2 Te at 2.80 Å", "Pd5": "1 Cr at 2.75 Å, 10 Pd at 2.76 to 2.83 Å and 1 Te at 2.78 Å", "Te": "12 Pd (8 at 2.78 and 4 at 2.80 Å) [TePd₁₂ cuboctahedron]"}, "lowest_mixture_of_other_formulas": [{"formula": "CrPd8", "space_group": "I4/mmm", "share_of_atoms": 0.562, "formation_energy_eV_per_atom": -0.078, "structure_is_from": "OQMD"}, {"formula": "Pd5Te", "space_group": "C2/m", "share_of_atoms": 0.375, "formation_energy_eV_per_atom": -0.208, "structure_is_by_analogy": true}, {"formula": "Pd", "share_of_atoms": 0.062}], "energy_above_that_mixture_meV_per_atom": 25}, "structure": {"cell": {"a": 5.608, "c": 7.757}, "sites": [["Cr", "1a", 0, 0, 0], ["Pd", "1b", 0, 0, 0.5], ["Pd", "1d", 0.5, 0.5, 0.5], ["Pd", "2e", 0, 0.5, 0.5], ["Pd", "2f", 0, 0.5, 0], ["Pd", "8r", 0.2475, 0.2475, 0.249], ["Te", "1c", 0.5, 0.5, 0]], "relaxed_in": "r²SCAN", "before_relaxation": {"source": "a calculated one from the Alexandria database", "space_group": "P4/mmm", "cell": {"a": 5.661, "c": 7.805}, "sites": [["Cr", "1a", 0, 0, 0], ["Pd", "1b", 0, 0, 0.5], ["Pd", "1d", 0.5, 0.5, 0.5], ["Pd", "2e", 0, 0.5, 0.5], ["Pd", "2f", 0, 0.5, 0], ["Pd", "8r", 0.247, 0.247, 0.2484], ["Te", "1c", 0.5, 0.5, 0]]}}, "notes_on_the_results": {"notes": ["The formation energy is relative to antiferromagnetic bcc Cr, fcc Pd (ferromagnetic in r²SCAN, unlike the real metal; the moments lower that metal by about 10 meV per Pd atom) and trigonal Te.", "The magnetic order is undecided, since the lowest states are too close to rank with confidence."]}, "run_times": {"relaxation_and_ground_state": ["The learned potential PET-OMat, first guess at the structure, which DFT may not use (16 atoms): 9 s on 4 vCPUs (Intel Xeon).", "r²SCAN single point, 3 runs (16 atoms, spin-polarised): from 15 s (150 k-points, light settings) to 49 s (192 k-points, light settings) on 4 vCPUs, summing to 1.7 min.", "r²SCAN single point, 10 runs (spin-polarised): from 8 s (16 atoms, 200 k-points, light settings) to 4.1 min (64 atoms, 64 k-points, light settings) on 16 vCPUs (Intel Xeon), summing to 11 min.", "r²SCAN relaxation, 2 runs (spin-polarised): 27 s (16 atoms, 150 k-points, 6 steps) and 4.6 min (32 atoms, 432 k-points, 4 steps) on 16 vCPUs (Intel Xeon).", "r²SCAN single point with band energies (16 atoms, 864 k-points, bands at 100 k-points, spin-polarised): 80 s on 16 vCPUs (Intel Xeon).", "r²SCAN single point with density of states (16 atoms, 72 k-points, 576-point k-mesh for the density of states, spin-polarised): 23 s on 16 vCPUs (Intel Xeon).", "r²SCAN+SOC single point with density of states (16 atoms, 72 k-points, 576-point k-mesh for the density of states): 2.0 min on 16 vCPUs (Intel Xeon).", "Together these used 5.5 vCPU-hours."]}}